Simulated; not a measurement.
{"formula": "Ag2AlBS4", "space_group": "I-4", "property": "doping limits", "method": {"name": "r²SCAN supercells of the charged native defects, at one k-point, corrected for their size, and set against HSE06's band edges", "program": "VASP 6.6.1, with our DFT code for the band edges and the permittivity, and pydefect 0.10.1 for the correction", "known_error": "Where two crystals' limits differed by 0.75 eV or more, the one with the lower value had reached the higher measured carrier density in 26 of 26 p-type pairs, mostly against three oxides, and 36 of 47 n-type ones, and in wide gaps the limits can be too hopeful by 0.7 eV or more."}, "notes": ["A limit is the Fermi level at which the first of these native defects costs nothing, and says nothing of whether a dopant dissolves or is shallow.", "The remaining notes are on the crystal's structure and ground state.", "r²SCAN puts Cu's and Ag's filled d levels too high, so such a compound's gap is typically 0.6 to 1.1 eV too narrow, and can close."], "values": {"host_band_gap_eV": 3.23, "p_type_limit_above_valence_band_eV": -0.17, "n_type_limit_below_conduction_band_eV": 1.68, "growth_for_these_limits": "the best for each doping"}, "structure": {"cell": {"a": 5.59, "c": 9.546}, "sites": [["Ag", "2a", 0, 0, 0], ["Ag", "2c", 0, 0.5, 0.25], ["Al", "2b", 0, 0, 0.5], ["B", "2d", 0, 0.5, 0.75], ["S", "8g", 0.1821, 0.2784, 0.6353]], "relaxed_in": "r²SCAN", "starting_structure": "a calculated one from the Alexandria database"}, "ground_state": {"method": "r²SCAN", "program": "our DFT code", "energy_above_hull_meV_per_atom": 28, "magnetic_order": "none"}, "notes_on_the_results": {"notes": ["The limits are from vacancies of Ag, Al, B and S; the vacancy of a whole BS₄ ion; interstitial Ag, Al, B and S; the antisites S on Ag, S on Al, S on B, Ag on S, Al on S, Al on Ag, B on S and Ag on Al. Net charges are in brackets, with any spin. With its electrons paired, each is taken at its usual charges, or, if it has none, at growing charges of both signs, up to one that is too great for it, and beyond 4 only as far as its ions' full charges lead. Unpaired electrons are tried where one of those states has a level for them. A listed state needn't be the defect's stable one anywhere in the gap, and at a high charge may include carriers that the host traps beside it. No molecular ion was calculated as an interstitial. The supercell has 48 atoms, and its images lie 10.0 Å apart. There, at one mean-value k-point, away from Γ, VASP relaxed 85 defect structures with PBEsol, and then, with r²SCAN, each defect's best at each charge that it held. A relaxation stops, often at its first step in the second functional, once it is predicted to gain under 4 meV more in the first or 8 meV in the second, and that gain is counted. One that runs out of steps may have up to 50 meV left. The size correction (after Kumagai and Oba) uses a static permittivity of 8.0 to 8.7 by axis.", "Aligned by the mean electrostatic potential, HSE06's valence-band top lies 0.53 eV below r²SCAN's, and its conduction-band bottom 0.16 eV above r²SCAN's, whose gap is 2.54 eV with the supercell's settings. The chemical potentials are bounded by the crystal's competing phases, calculated in our DFT code with r²SCAN at 0 K. Any lower form of its own formula is ignored. These energies put the crystal 28 meV per atom above its competing phases of other formulas, which is within the functional's error, so it is taken as level with them, which narrows the chemical potentials' range or fixes them.", "p-type limit: −0.17 eV, counted from the valence-band top into the gap, and so inside the band. Only with the Fermi level there would Al on Ag (2+) cost nothing. In a gap this wide, the error in that edge leaves it open whether p-type doping is hindered. This is with chemical potentials, counted from the elements at 0 K, of −0.11 eV for Ag, −3.18 eV for Al, −1.01 eV for B and −0.18 eV for S, in equilibrium with solid AgAlS₂ from the Materials Project, solid AgBS₂ (structure by analogy), solid BS₂ and solid Ag₃BS₃ (structure by analogy). The limit depends on how stable solid AgBS₂ and solid Ag₃BS₃ really are, for which only a predicted structure was used.", "In that growth, with the Fermi level at the valence-band top, the formation energies, in the order in which the donors would pin it, are 0.33 eV for Al on Ag (2+), 0.72 eV for the S vacancy (2+), 0.54 eV for interstitial Ag (+), 2.05 eV for interstitial Al (3+), 2.10 eV for interstitial B (3+), 1.70 eV for S on Al (2+, spin 1/2), 3.01 eV for Ag on S (3+), 3.04 eV for S on Al (3+), 2.20 eV for Ag on S (2+, spin 1/2), 5.70 eV for the BS₄ vacancy (5+), 3.67 eV for S on B (3+), 1.26 eV for S on Ag (+), 2.82 eV for S on B (2+, spin 1/2), 2.88 eV for interstitial B (2+, spin 1/2), 4.56 eV for Al on S (3+), 3.26 eV for interstitial Al (2+, spin 1/2), 1.80 eV for Ag on S (+), 1.93 eV for S on Al (+), 2.37 eV for S on B (+), 4.96 eV for Al on S (2+, spin 1/2), 2.52 eV for Al on Ag (+, spin 1/2), 2.61 eV for the S vacancy (+, spin 1/2), 4.21 eV for B on S (+) and 5.45 eV for Al on S (+). Where a defect costs more at a greater charge, by these energies it never takes that charge with the Fermi level in the gap. Al on Ag (2+) has 4 S at 2.34 Å, where Ag had 4 S at 2.52 Å.", "n-type limit: 1.68 eV, counted from the conduction-band bottom into the gap. With the Fermi level there, the Ag vacancy (−) costs nothing. This is with chemical potentials, counted from the elements at 0 K, of 0.00 eV for Ag, −2.84 eV for Al, −0.68 eV for B and −0.40 eV for S, in equilibrium with elemental Ag, solid AgAlS₂ from the Materials Project, solid AgBS₂ (structure by analogy) and solid Ag₃BS₃ (structure by analogy).", "In that growth, with the Fermi level at the conduction-band bottom, the formation energies, in the order in which the acceptors would pin it, are −1.68 eV for the Ag vacancy (−), −2.70 eV for Ag on Al (2−), −3.29 eV for the Al vacancy (3−), −1.01 eV for Ag on Al (−, spin 1/2), −1.85 eV for the Al vacancy (2−, spin 1/2), −2.68 eV for the B vacancy (3−), −1.23 eV for the B vacancy (2−, spin 1/2), 0.42 eV for interstitial S (2−), 0.83 eV for interstitial S (3−, spin 1/2), 1.29 eV for the S vacancy (2−), 1.96 eV for the S vacancy (3−, spin 1/2), 2.11 eV for B on S (3−), 2.95 eV for Ag on S (4−, spin 1/2), 2.44 eV for Ag on S (3−), 2.17 eV for B on S (2−, spin 1/2), 2.34 eV for Ag on S (2−, spin 1/2), 1.47 eV for the S vacancy (−, spin 1/2), 5.96 eV for Al on S (4−, spin 1/2), 4.92 eV for Al on S (3−), 1.80 eV for interstitial S (−, spin 1/2), 4.80 eV for Al on S (2−, spin 1/2), 2.69 eV for B on S (−), 2.69 eV for Ag on S (−) and 5.23 eV for Al on S (−). Where a defect costs more at a greater charge, by these energies it never takes that charge with the Fermi level in the gap. Around the Ag vacancy (−), its 4 nearest S (at first 2.60 Å away) move about 0.1 Å inwards.", "HSE06 often falls short in a gap this wide. DD-RSH-CAM, a hybrid whose exact exchange follows the crystal's screening in r²SCAN, puts the band edges 3.7 eV apart, by our DFT code and without spin–orbit coupling. With its edges in place of HSE06's, the same defects would give a p-type limit of 0.15 eV and an n-type limit of 1.85 eV. In our tests on four oxides and nitrides, published n-type limits lay within about 0.2 eV of DD-RSH-CAM's, and three p-type ones between the two hybrids'.", "The BS₄ vacancy (4+), S on Ag (3+), S on Ag (2+), Al on S (5+), Al on S (4+), B on S (3+) and B on S (2+) are left out, since each doesn't hold that charge here, and takes electrons from the valence band or from distant atoms. Whether a defect holds a charge was tested only in PBEsol or r²SCAN, so a state that is left out might be held with the Fermi level between r²SCAN's band edge and HSE06's. The p-type limit lies beyond r²SCAN's own band edge, so such a state could pin the Fermi level sooner. A hole or an electron in a wide orbital that is made of a band's own states is taken to move with that band's edge from r²SCAN to HSE06. The formation energies above include that change, which is 1.06 eV for S on Al (3+), 1.06 eV for S on B (3+), 0.53 eV for S on B (2+, spin 1/2), 1.06 eV for Ag on S (3+) and 0.53 eV for Ag on S (2+, spin 1/2)."]}, "run_times": {"this_property": ["Our DFT code, r²SCAN single point (8 atoms, 4×4×4 k-mesh): 12 s on 4 vCPUs (AMD EPYC 7R43).", "Our DFT code, HSE06 single point with band energies (8 atoms, 4×4×4 k-mesh, bands at 1 k-point): 19 s on 16 vCPUs (Intel Xeon).", "Our DFT code, r²SCAN single point with band energies (8 atoms, 128 k-points, bands at 4 k-points): 8 s on 4 vCPUs (Intel Xeon Platinum 8488C).", "Our DFT code, r²SCAN DFPT Γ-point phonons, permittivity and Born charges with their ground state (8 atoms, 5×5×5 k-mesh, further k-points of its own for the field's response): 19 s on 16 vCPUs (AMD EPYC).", "pydefect, finite-size charge corrections, 134 runs: 1 to 3 s each on 4 vCPUs, summing to 5.5 min.", "Our DFT code, r²SCAN DFPT permittivity and Born charges with their ground state (8 atoms, 5×5×5 k-mesh, further k-points of its own for the field's response): 12 s on 16 vCPUs (AMD EPYC).", "Our DFT code, RPA@r²SCAN dielectric matrix at one q-point with its ground state (8 atoms, 4 k-points, 1,339 empty bands, 150 eV screening cutoff): 14 s on 16 vCPUs (AMD EPYC).", "Our DFT code, DD-RSH-CAM single point (8 atoms, 4×4×4 k-mesh): 20 s on 16 vCPUs (AMD EPYC).", "Our DFT code, DD-RSH-CAM's screened stand-in single point with band energies (8 atoms, 4×4×4 k-mesh, bands at 1 k-point): 25 s on 16 vCPUs (AMD EPYC).", "Its runs, timed or not, include those on the perfect crystal, and any on an element, but not those behind its hull of competing phases."]}}